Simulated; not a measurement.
{"film": "amorphous In–Zn oxide (In:Zn = 1:5)", "defect": "one added H", "method": "Plane-wave PAW DFT in VASP 6.6.1, with the potentials In_d, Ga_d_GW, Zn, O and H, at 450 eV, in a periodic amorphous cell of about 72 metal atoms, made self-consistent at the one k-point (¼, ¼, ¼). Each run begins with a rough one in PBEsol, which in a charged cell gives a BRMIX warning, as it starts from neutral atoms. Every run is a single point at a structure that r²SCAN relaxed in our DFT code, in a cell that a learned potential had quenched. A defect's structure is a minimum from a search about one site. It needn't be the lowest there, nor its charge the stable one. The cell has one defect for about 100 O, and a uniform background cancels any charge. Its O are matched to the perfect film's by the least movement, which also names any vacant site, and a distance from the defect is from the nearest of that site and its H. r²SCAN and LAK are meta-GGAs, and HSE06 is a screened hybrid. A shift is a core electron's binding energy, as XPS sees it, less its element's mean in the perfect cell. An initial-state shift has no hole, and is that of the depth of r²SCAN's 1s level, for the metals too. A shift with the hole comes from the cost in total energy of taking an electron from one atom's O 1s, In 3d, Ga 2p or Zn 2p shell and out of the cell, while the valence electrons relax, without spin, and the atoms and the other core electrons are held. That cost less the 1s level's depth is set against its mean over eight O, or two atoms of that metal, drawn at random from the perfect cell, and the difference is added to the initial-state shift. A defect's cell is aligned with the perfect one on the levels of the half of the atoms that lie furthest from the defect. The atoms described are any hydroxyl's O, the nearest metal to any H on metal and, where electrons are trapped, the nearby metal or pair of metals whose spheres gain most s electrons in r²SCAN. Beside an H, those must also match the metals that hold the electrons in our DFT code. If that leaves no O or no metal, the most changed one is added, which is that within 4 Å whose 1s level the defect moves most, up or down. In, Ga and Zn count as bonded to O within 2.65, 2.35 and 2.5 Å, and to H within 2.45, 2.2 and 2.25, and H to O within 1.3.", "film's_making": "The film is modelled by 6 cubic, periodic and stoichiometric cells of 150 atoms, with no surface and no hydrogen of their own. A learned potential cooled each from a melt, at 30 K/ps from 1,900 to 700 K, at no pressure. Most compositions were cooled more slowly, but those like this one then tend to crystallise. 2 more of this film's cells were dropped for beginning to crystallise. r²SCAN relaxed the cells to zero pressure, though a cube keeps a shear stress of about 1 GPa, and aged them: it put a vacancy (neutral, and +2) or a proton at each O, or a hydride beside each metal atom, relaxed, undid that and relaxed again, and kept any form that was over 0.04 eV lower with no O–O or metal–metal bond. A wider search can still find lower ones. A sputtered or ALD film isn't made so, and its structure may differ.", "known_errors": "An initial-state shift can have the wrong sign beside a defect: in our first 450 or so defects, r²SCAN's hole added 0.4 to 1.0 eV at a hydroxyl, and took 0.3 to 1.0 eV from a metal with trapped electrons, 0.2 ± 0.1 from a hydride's metal and 0.1 ± 0.2 from an O beside a vacancy. Beside a charged defect that was alone, with no free carriers, the shifts would be roughly 0.2 eV higher for each positive charge and lower for each negative one, which can be 100% of them, and that isn't added. The few drawn atoms leave the zero of the shifts with a hole unsure by about 0.04 eV, or 8% of a shift of 0.5 eV. In five defects' cells, a cutoff of 600 eV or four k-points moved r²SCAN's shifts by at most 0.01 eV, or 2% of their mean size. Between gases, such shifts were within about 5% of those of PySCF with all electrons, though each metal had only two or three gases. No larger cell was tried, and no second code has repeated a film.", "lab_check": "Against hydroxyls' measured O 1s shifts in eight crystalline hydroxides and oxyhydroxides, r²SCAN's were 14% (0.16 eV) off on average, mostly too small, which passes our bar of 25%. LAK's and HSE06's were 12% off. In amorphous InGaZnO₄, ZnGa₂O₄ and ZnAl₂O₄, seven separations of O 1s from a metal's line, less the same in that metal's own oxide, were 92% (0.23 eV) off in r²SCAN, which misses that bar, though the sources themselves scatter by 0.1 to 0.3 eV. The shifts of metal–metal bonds in GaSe and InSe had the right sign and were 33% too small, but are too few for a test. No shift at a vacancy or a hydride was checked.", "series": "XPS shifts: added H atoms in amorphous In–Zn oxide (In:Zn = 1:5)", "cell": {"name": "cell 3, site 88", "atoms_with_no_defect": "In12 Zn60 O78", "side_Å": 12.24, "film's_density_g/cm³": 5.92}, "charge": "−1", "hydrogen_is": "H on metal", "atoms_within_4_Å_of_the_defect_or_described_below,_by_their_numbers_in_this_cell,_xyz_in_Å": "H 150: 0.00 0.00 0.00; Zn 38: 1.37 -0.58 -0.53; Zn 63: 0.21 1.80 0.06; Zn 55: -2.09 -0.12 -0.52; O 88: -1.23 1.62 -1.27; O 136: 0.64 1.41 2.18; O 76: 2.44 -0.75 1.16; O 127: -1.74 -1.81 -1.30; O 126: -2.48 -0.87 1.37; O 120: 1.45 -2.50 -0.98; O 100: 2.16 2.26 -0.39; Zn 14: 1.57 -0.24 2.84; Zn 59: -1.34 -2.38 1.88; O 124: 2.61 -0.25 -2.04; Zn 24: -0.35 -3.15 -1.25; O 130: 0.42 -3.09 1.67; Zn 43: -1.27 -1.29 -3.20; Zn 26: -3.14 1.06 1.69; Zn 13: -0.75 1.84 -3.16; O 140: 0.33 3.78 0.76; In 9: 2.41 -2.89 0.92; In 11: 2.22 2.82 1.63; O 113: -3.85 0.88 -0.49", "about_this_form": ["This form came from a search for H on metal, which usually isn't the lowest at this charge: in r²SCAN a hydroxyl beside a metal–metal bond is often lower.", "The film doesn't go back once this defect is undone, so its changes include a lasting rearrangement."], "atoms": [{"line": "O 1s of atom 127", "is": "the most changed O within 4 Å", "neighbours_(and_how_many_O_each_metal_has)": "Zn at 1.90 Å (4 O), Zn at 1.93 Å (4 O), Zn at 2.02 Å (4 O), Zn at 2.15 Å (5 O)", "from_the_defect_Å": 2.83, "in_the_perfect_film": "Zn at 1.88 Å (4 O), Zn at 1.94 Å (4 O), Zn at 2.02 Å (4 O), Zn at 2.03 Å (5 O)", "moved_from_there_Å": 1.15, "initial-state_shift_in_r²SCAN_eV": -0.45, "of_which_the_change_from_the_perfect_film_eV": -0.49, "shift_with_the_hole_eV": {"r²SCAN": -0.46, "LAK": -0.47, "HSE06": -0.49}}, {"line": "Zn 2p of atom 38", "is": "the nearest metal to an H on metal", "neighbours": "O at 1.97, 1.98 and 2.01 Å; H at 1.58 Å; nearest metal Zn at 2.72 Å", "from_the_defect_Å": 1.58, "in_the_perfect_film": "O at 1.94, 1.97, 2.00 and 2.06 Å; nearest metal In at 2.92 Å", "moved_from_there_Å": 0.43, "initial-state_shift_in_r²SCAN_eV": 0.49, "of_which_the_change_from_the_perfect_film_eV": 0.34, "shift_with_the_hole_eV": {"r²SCAN": 0.08, "LAK": 0.05, "HSE06": 0.05}}], "other_atoms_within_4_Å": {"columns": "the atom (and its neighbours), its distance from the defect in Å, its initial-state shift in r²SCAN, and the change in that from the perfect film, in eV", "rows": ["Zn 63 (4 O and 1 H, was 4 O) 1.81 0.48 -0.03", "Zn 55 (4 O and 1 H, was 4 O) 2.16 0.06 -0.12", "O 88 (InZn3) 2.40 -0.02 -0.15", "O 136 (InZn3) 2.67 -0.15 -0.24", "O 76 (InZn3) 2.81 -0.25 -0.27", "O 126 (Zn4) 2.96 -0.09 -0.06", "O 120 (InZn3, was InZn4) 3.05 -0.51 0.17", "O 100 (InZn3) 3.15 0.01 -0.02", "Zn 14 (4 O) 3.25 -0.26 -0.14", "Zn 59 (4 O) 3.31 0.12 0.07", "O 124 (Zn5, was Zn4) 3.32 0.09 0.03", "Zn 24 (4 O, was 5 O) 3.40 -0.05 0.05", "O 130 (In2Zn2) 3.54 -0.62 0.11", "Zn 43 (4 O) 3.68 0.04 0.11", "Zn 26 (5 O) 3.72 -0.05 0.04", "Zn 13 (4 O) 3.73 0.56 0.05", "O 140 (InZn3) 3.87 -0.01 0.01", "In 9 (6 O) 3.87 -0.54 0.00", "In 11 (5 O) 3.94 0.33 -0.06", "O 113 (InZn3) 3.98 -0.38 -0.13"]}, "initial-state_shifts_in_r²SCAN_of_the_cell's_78_O": {"mean_change_from_the_perfect_film_of_the_11_within_4_Å_eV": -0.09, "greatest_eV": {"here": 0.71, "at_the_same_sites_in_the_perfect_film": 0.75}, "number_over_+0.8_eV": {"here": 0, "at_the_same_sites_in_the_perfect_film": 0}}, "rough_addition_to_the_shifts_beside_the_defect_if_it_were_alone,_with_no_background_or_free_carriers,_as_a_point_charge_in_the_film's_calculated_static_permittivity_eV": -0.23, "mean_seconds_for_one_hole_on_16_vCPUs,_with_the_last_two_starting_from_r²SCAN's_orbitals": {"the start in PBEsol": 162, "r²SCAN": 248, "LAK": 290, "HSE06": 1880}, "run_times": ["r²SCAN ground state, with core levels and field gradients, in VASP, 2 runs (150 to 151 atoms): 383 to 430 s each on 16 vCPUs (AMD EPYC).", "single points with a core hole in r²SCAN, then LAK, then HSE06, in VASP, 2 runs (151 atoms): 1,880 to 3,280 s each on 16 vCPUs (AMD EPYC).", "LAK ground state, with core levels and field gradients, in VASP (151 atoms): 478 s on 16 vCPUs (Intel Xeon).", "HSE06 ground state, with core levels and field gradients, in VASP (151 atoms): 2,897 s on 16 vCPUs (Intel Xeon)."]}